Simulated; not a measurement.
{"formula": "Mg3Ru5P4", "space_group": "Pm", "property": "band gap", "method": {"name": "HSE06, without phonons or spin–orbit coupling", "program": "dft", "known_error": "In our tests HSE06 closed several narrow gaps, of up to 0.3 eV, and an optical one of 0.75 eV. A zero can also be false where the real crystal has a lower symmetry."}, "values": {"band_gap_eV": 0.0}, "structure": {"cell": {"a": 6.448, "b": 3.799, "c": 6.911, "beta": 90.14}, "sites": [["Mg", "1a", 0, 0, 0], ["Mg", "1a", 0.486, 0, 0.824], ["Mg", "1b", 0.5352, 0.5, 0.4931], ["Ru", "1a", 0.373, 0, 0.2197], ["Ru", "1a", 0.8583, 0, 0.5995], ["Ru", "1b", 0.0599, 0.5, 0.3209], ["Ru", "1b", 0.1691, 0.5, 0.7133], ["Ru", "1b", 0.6689, 0.5, 0.1066], ["P", "1a", 0.2049, 0, 0.5144], ["P", "1a", 0.7413, 0, 0.2861], ["P", "1b", 0.2914, 0.5, 0.0416], ["P", "1b", 0.8051, 0.5, 0.7888]], "relaxed_in": "r²SCAN", "starting_structure": "a guess, made by putting other elements into another crystal's structure, and relaxing or resizing it with learned potentials"}, "ground_state": {"method": "r²SCAN", "program": "dft", "energy_above_hull_meV_per_atom": 12, "band_gap_eV": 0.0, "magnetic_order": "none"}, "run_times": {"this_property": ["HSE06 single point with band energies (12 atoms, 105 k-points, bands at 12 k-points): 38 s on 16 vCPUs (AMD EPYC)."]}}